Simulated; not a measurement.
{"formula": "Cu2B2SeS3", "space_group": "C2", "property": "point defect", "of": {"defect": "N on S's site", "site": ["S", "2b", 0, 0.7168, 0.5]}, "method": {"name": "DD-RSH-CAM supercell at one k-point, with the atoms held where r²SCAN left them after a search in PBEsol, and corrected for its size", "program": "VASP 6.6.1, with our DFT code for the band gap and the permittivities, and pydefect 0.10.1 for the correction", "known_error": "Four deep acceptors' levels were 0.4 to 1.2 eV deeper than measured."}, "notes": ["Charges from +1 to −1 were calculated, in a supercell of 64 atoms whose images lie 10.2 Å apart. There, at one mean-value k-point, away from Γ, VASP relaxed eleven defect structures with PBEsol, and then, with r²SCAN, the best at each charge that the defect held. A relaxation stops, often at its first step in the second functional, once it is predicted to gain under 4 meV more in the first or 8 meV in the second, and that gain is counted. One that runs out of steps may have up to 50 meV left. The size correction (after Kumagai and Oba) uses a static permittivity of 9.2 to 9.5 by axis. Of two sites it is on the one that is lowest at a charge of −1, by 0.02 eV in PBEsol. Its other charges were started only there, and on another site its levels may differ.", "Only the nearest neighbours are listed, so longer bonds may be left out.", "The remaining notes are on the crystal's structure and ground state.", "r²SCAN puts Cu's and Ag's filled d levels too high, so such a compound's gap is typically 0.6 to 1.1 eV too narrow, and can close."], "caution": "Some of these results are doubtful; see the notes after them.", "values": {"host_band_gap_eV": 2.89, "stable_charges": [0, -1], "transition_levels": [{"charges": "0/-1", "above_valence_band_eV": 0.61, "below_conduction_band_eV": 2.28}]}, "structure": {"cell": {"a": 10.436, "b": 5.014, "c": 5.116, "beta": 118.37}, "sites": [["Cu", "4c", 0.1335, 0, 0.8728], ["B", "4c", 0.1283, 0.5226, 0.3879], ["Se", "2a", 0, 0.3104, 0], ["S", "2b", 0, 0.7168, 0.5], ["S", "4c", 0.2499, 0.7674, 0.3059]], "relaxed_in": "r²SCAN", "starting_structure": "a calculated one from the Open Quantum Materials Database"}, "ground_state": {"method": "r²SCAN", "program": "our DFT code", "energy_above_hull_meV_per_atom": 21, "magnetic_order": "none"}, "notes_on_the_results": {"notes": ["VASP then ran DD-RSH-CAM on two of the defect's structures and on the perfect cell, with the atoms held. Those are the states that were stable in r²SCAN or might become so, and the hybrid hasn't tested any other charge. The valence-band top is the perfect cell's highest level, moved by r²SCAN's step from its k-point to the true top, and the gap of 2.9 eV is DD-RSH-CAM's by our DFT code. DD-RSH-CAM's share of exact exchange falls from 100% at short range to 12% at long range, which is the inverse of the crystal's electronic permittivity, and is half way between at 0.3 Å. In our tests DD-RSH-CAM gives Cu₂O its measured gap, but makes those of CuCl, CuBr and CuI 0.5 to 0.8 eV too wide.", "As the Fermi level rises through the gap, the defect's charge goes from 0 to −1. (0/−1) lies 0.61 eV above the valence-band top and 2.28 eV below the conduction-band bottom. No positive state was found to be stable in the gap.", "Counting from the valence-band top, the study from r²SCAN's energies, in HSE06's gap of 2.6 eV, has (0/−1) shallow, about 0.089 eV from the valence-band top by a hydrogen-like model.", "At a charge of −1, it has 2 B at 1.47 Å and 2 Cu at 2.06 Å, where S had 2 B at 1.95 Å and 2 Cu at 2.25 Å. At a charge of 0, with one unpaired electron and 79% of the atoms' spin on one Cu, it has 2 B at 1.48 Å and 2 Cu at 2.05 Å, where S had 2 B at 1.95 Å and 2 Cu at 2.25 Å.", "At a charge of 0, DD-RSH-CAM leaves a force of 1.0 eV/Å, net of any in the perfect cell, on an atom, so that state might gain up to some tenths of an eV by relaxing."]}, "run_times": {"this_property": ["Our DFT code, r²SCAN DFPT permittivity and Born charges with their ground state (8 atoms, 128 k-points, further k-points of its own for the field's response): 28 s on 4 vCPUs (AMD EPYC 9R45).", "Our DFT code, RPA@r²SCAN dielectric matrix at one q-point with its ground state (8 atoms, 6 k-points, 1,057 empty bands, 150 eV screening cutoff): 28 s on 16 vCPUs (AMD EPYC).", "Our DFT code, DD-RSH-CAM single point (8 atoms, 75 k-points): 41 s on 16 vCPUs (AMD EPYC).", "Our DFT code, DD-RSH-CAM's screened stand-in single point with band energies (8 atoms, 75 k-points, bands at 3 k-points): 59 s on 16 vCPUs (AMD EPYC).", "Our DFT code, r²SCAN single point (8 atoms, 75 k-points): 9 s on 4 vCPUs (AMD EPYC).", "Our DFT code, HSE06 single point with band energies (8 atoms, 75 k-points, bands at 3 k-points): 45 s on 16 vCPUs (AMD EPYC).", "Our DFT code, r²SCAN single point with band energies (8 atoms, 180 k-points, bands at 4 k-points): 15 s on 4 vCPUs (AMD EPYC).", "Our DFT code, r²SCAN DFPT Γ-point phonons, permittivity and Born charges with their ground state (8 atoms, 128 k-points, further k-points of its own for the field's response): 28 s on 16 vCPUs (AMD EPYC).", "pydefect, finite-size charge corrections, 11 runs: 2 to 3 s each on 4 vCPUs, summing to 28 s.", "Its runs, timed or not, include those on the perfect crystal, and the semilocal search for the defect's structures."]}}